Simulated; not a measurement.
{"formula": "Sr3Pt4In2", "space_group": "C2/m", "property": "orbital make-up of the electronic states", "method": {"name": "r²SCAN, with Löwdin's projections of the states", "program": "our DFT code", "known_error": "In our tests on 61 crystals, our DFT code and VASP agreed within 0.05 eV on a centre and 1 point on a share nine times in ten, but another choice of orbitals often changes a share by 10 to 60% of itself, and typically moves a centre by 0.1 eV, or by 0.3 for an early metal's d and 0.7 for a metal's p."}, "notes": ["Our DFT code projects the states on free atoms' orbitals, made orthogonal by Löwdin's method, and our own script averages over energy, so counts and shares are approximate.", "A shell's centre is the mean energy of the middle 80% of its filled states, over all its element's atoms, and its marks are the means around their 10% and 90% points. Its count includes its share of the bonds, so a formally empty shell has one too.", "Energies are from the Fermi level, and states are counted down to −12 eV, or −17 for In 5s and In 5p. A shell may have gaps between its marks, so its centre is a mean and needn't be a level. Weight in a distant band can pull a mark far out, and the centre too.", "Densities of states are of both spins, and are converged to about 5%, except beside narrow peaks and in dips. Those at the Fermi level are averaged over about 0.1 eV, so beside a steep edge they take in its tail.", "The rest of the states lies in shells that aren't named, such as most elements' outer s, or in no orbital, as between the atoms. Most metals' empty p shells aren't projected on, so their neighbours' counts and shares take in part of that weight.", "The empty d shell of Sr is projected on for the shares, and not for the counts.", "The d shell of Sr is wide enough to take in part of the neighbours' states, so its weight at the Fermi level can be too high.", "These states are calculated without spin–orbit coupling, which would split In 5p and Pt 5d."], "values": {"filled_shells": {"Pt 5d": {"electrons_per_atom": 9.3, "centre_eV": -2.94, "lower_mark_eV": -4.4, "upper_mark_eV": -1.6}, "In 5s": {"electrons_per_atom": 1.4, "centre_eV": -5.95, "lower_mark_eV": -7.9, "upper_mark_eV": -1.3}, "In 5p": {"electrons_per_atom": 2.4, "centre_eV": -2.85, "lower_mark_eV": -5.3, "upper_mark_eV": -0.3}}, "states_at_the_fermi_level_per_eV_per_atom": 0.46, "mean_states_per_eV_per_atom_in_ranges_from_the_fermi_level": {"−1.5 to 0 eV": 0.42, "−0.3 to 0 eV": 0.4, "0 to 0.3 eV": 0.46, "0 to 1.5 eV": 0.47}, "shares_at_the_fermi_level_percent": {"In 5p": 33, "Pt 5d": 24, "Sr 4d": 24, "In 5s": 3, "the rest": 16}, "states_at_the_fermi_level_per_eV_per_atom_of_its_element": {"Sr 4d": 0.33, "Pt 5d": 0.25, "In 5s": 0.07, "In 5p": 0.68}}, "structure": {"cell": {"a": 10.995, "b": 4.558, "c": 9.038, "beta": 99.98}, "sites": [["Sr", "2a", 0, 0, 0], ["Sr", "4i", 0.3777, 0, 0.617], ["Pt", "4i", 0.0866, 0, 0.6292], ["Pt", "4i", 0.2688, 0, 0.9135], ["In", "4i", 0.3162, 0, 0.2232]], "relaxed_in": "r²SCAN", "starting_structure": "a calculated one from the Alexandria database"}, "ground_state": {"method": "r²SCAN", "program": "our DFT code", "energy_above_hull_meV_per_atom": 49, "magnetic_order": "none"}, "notes_on_the_results": {"notes": ["Within 1.5 eV of the Fermi level the density of states, per eV and atom and averaged over about 0.1 eV, is highest (0.69) at the lower end of that range. Within 1.5 eV of the Fermi level it is lowest (0.31) at −1.15 eV."]}, "run_times": {"this_property": ["Our DFT code, r²SCAN single point with density of states, 2 runs (9 atoms, 324 k-points, 2,048-point k-mesh for the density of states): 56 to 65 s each on 16 vCPUs (AMD EPYC).", "Of these, the runs added for the analysis of the shells (methods run: r²SCAN) used 17 vCPU-minutes.", "Of these, the runs added for the analysis of the Fermi level (methods run: r²SCAN) used 15 vCPU-minutes.", "A calculation may also rest on runs that weren't added for it."]}}